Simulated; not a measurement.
{"formula": "KRh(SeO4)2", "space_group": "R-3", "property": "spin–orbit splittings at the band edges", "method": {"name": "r²SCAN with spin–orbit coupling", "program": "dft", "known_error": "In our tests on 11 semiconductors with no atom heavier than tellurium, r²SCAN's split-off energies were typically 5% under the measured ones (in Carrier and Wei, arXiv:cond-mat/0403409), while its gaps are usually too narrow, and its spin splittings have had only one test against measurement (Sakano et al., arXiv:1205.3005)."}, "notes": ["The bands, and so the gap, were made self-consistent with spin–orbit coupling, with no atom moved.", "The crystal has an inversion, which with time reversal keeps every level twofold, so no band's spins are split.", "Coordinates of k are in the reciprocal axes of the conventional cell.", "The remaining notes are on the crystal's structure and ground state.", "In our tests on compounds of Rh, Ir, Pd, Pt or Au with oxygen or a halogen, the gap in r²SCAN was typically 30 to 50% narrower than HSE06's, which may itself be too wide."], "values": {"r²SCAN_gap_without_the_coupling_eV": 2.24, "r²SCAN_gap_with_the_coupling_eV": 2.24, "valence_top_at": "near k = (0.35, 0.08, 0.33)", "conduction_bottom_at": "near k = (0.2, 0.15, 1.46)", "valence_spin_splitting_meV": 0, "valence_spin_splitting_coefficient_α_eV_Å": 0, "conduction_spin_splitting_meV": 0, "conduction_spin_splitting_coefficient_α_eV_Å": 0}, "structure": {"cell": {"a": 4.885, "c": 24.962}, "sites": [["K", "3a", 0, 0, 0], ["Rh", "3b", 0, 0, 0.5], ["Se", "6c", 0, 0, 0.2361], ["O", "6c", 0, 0, 0.301], ["O", "18f", -0.0025, 0.3432, 0.1177]], "relaxed_in": "r²SCAN", "starting_structure": "a calculated one from the Alexandria database"}, "ground_state": {"method": "r²SCAN", "program": "dft", "energy_above_hull_meV_per_atom": 10, "magnetic_order": "none"}, "notes_on_the_results": {"notes": ["Without the coupling, neither edge is a threefold level that lies clear of the other bands, so no split-off energy is given."]}, "run_times": {"this_property": ["r²SCAN+SOC single point with band energies (12 atoms, 64 k-points, with a search for the band edges over many further k-points): 19 s on 16 vCPUs (Intel Xeon)."]}}